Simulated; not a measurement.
{"formula": "La6Zn5In", "space_group": "Cmmm", "property": "Bader charges", "method": {"name": "r²SCAN, with Bader's analysis of the density", "program": "our DFT code", "known_error": "In our tests on over 100 crystals, our DFT code's and VASP's mean charges of an element differed by 0.01 e in the median, and by about 0.3 e at most, in perchlorates, where our DFT code's match a calculation with all the electrons."}, "notes": ["Sites are numbered by element in the order of the structure's list, and are given only where an element's atoms differ by 0.05 e or more.", "A Bader charge is not an oxidation state: in a salt it's usually smaller, and in an alloy it also counts how the atoms share the space.", "Our own script averages the atoms' charges, and gives any maximum of the density on a bond between two like atoms of a non-metal or metalloid to those atoms.", "Electrons between the atoms, as in an electride, count as an atom's unless the density has a maximum there."], "structure": {"cell": {"a": 5.36, "b": 16.1, "c": 7.582}, "sites": [["La", "4k", 0, 0, 0.2372], ["La", "8n", 0, 0.3292, 0.2424], ["Zn", "2b", 0.5, 0, 0], ["Zn", "4i", 0, 0.1653, 0], ["Zn", "4j", 0, 0.1642, 0.5], ["In", "2c", 0.5, 0, 0.5]], "relaxed_in": "r²SCAN", "starting_structure": "a calculated one from the Alexandria database"}, "values": {"mean_charges_e": {"La": 1.12, "Zn": -1.09, "In": -1.26}, "charges_of_unlike_sites_e": {"Zn1": -1.05, "Zn2": -1.17, "Zn3": -1.04}, "mean_basin_volumes_Å3": {"La": 26.0, "Zn": 27.4, "In": 34.3}}, "ground_state": {"method": "r²SCAN", "program": "our DFT code", "energy_above_hull_meV_per_atom": 20, "magnetic_order": "none"}, "run_times": {"this_property": ["Our DFT code, r²SCAN single point with Bader charges (12 atoms, 270 k-points): 24 s on 16 vCPUs (Intel Xeon)."]}}